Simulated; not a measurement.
{"formula": "LiLaSiO4", "space_group": "P2_1/c", "property": "spin–orbit splittings at the band edges", "method": {"name": "r²SCAN with spin–orbit coupling", "program": "dft", "known_error": "In our tests on 11 semiconductors with no atom heavier than tellurium, r²SCAN's split-off energies were typically 5% under the measured ones (in Carrier and Wei, arXiv:cond-mat/0403409), while its gaps are usually too narrow, and its spin splittings have had only one test against measurement (Sakano et al., arXiv:1205.3005)."}, "notes": ["The bands, and so the gap, were made self-consistent with spin–orbit coupling, with no atom moved.", "The crystal has an inversion, which with time reversal keeps every level twofold, so no band's spins are split.", "The remaining notes are on the crystal's structure and ground state.", "The gap in r²SCAN is typically 20 to 30% too narrow, by our tests."], "values": {"r²SCAN_gap_without_the_coupling_eV": 5.17, "r²SCAN_gap_with_the_coupling_eV": 5.17, "valence_top_at": "Γ", "conduction_bottom_at": "Γ", "valence_spin_splitting_meV": 0, "valence_spin_splitting_coefficient_α_eV_Å": 0, "conduction_spin_splitting_meV": 0, "conduction_spin_splitting_coefficient_α_eV_Å": 0}, "structure": {"cell": {"a": 5.602, "b": 6.43, "c": 11.29, "beta": 112.73}, "sites": [["Li", "4e", 0.0702, 0.1301, 0.4248], ["La", "4e", 0.4393, 0.6193, 0.6485], ["Si", "4e", 0.0858, 0.6533, 0.3558], ["O", "4e", 0.1651, 0.6629, 0.9641], ["O", "4e", 0.2046, 0.0625, 0.938], ["O", "4e", 0.2261, 0.143, 0.2234], ["O", "4e", 0.2272, 0.6621, 0.2528]], "relaxed_in": "r²SCAN", "starting_structure": "a guess, made by putting other elements into another crystal's structure, and relaxing or resizing it with learned potentials"}, "ground_state": {"method": "r²SCAN", "program": "dft", "energy_above_hull_meV_per_atom": 22, "magnetic_order": "none"}, "notes_on_the_results": {"notes": ["Without the coupling, neither edge is a threefold level that lies clear of the other bands, so no split-off energy is given."]}, "run_times": {"this_property": ["r²SCAN+SOC single point with band energies (28 atoms, 24 k-points, with a search for the band edges over many further k-points): 24 s on 16 vCPUs (AMD EPYC)."]}}